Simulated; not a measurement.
{"formula": "Rh2CrGe", "space_group": "I4/mmm", "property": "optical response and colour of a metal", "method": {"name": "r²SCAN", "program": "dft", "known_error": "In our tests on 21 metals, its reflectance near 633 nm missed the measured one by 4 percentage points in the median, but by 19 to 28 in copper, TiN and AuAl₂, and in an earlier test by 38 in VN."}, "notes": ["The spectrum is that of independent particles, without local fields or spin–orbit coupling. The free electrons' damping isn't calculated, but taken as 0.1 eV. The transitions between bands are smeared by 0.1 eV, and their lifetimes, which would smooth peaks and dips, are left out.", "A reflectance is a flat surface's at normal incidence, and the colour is that of its mirror reflection in daylight. They and ε are means over polarisations. The film is free-standing and has that mean ε, and the sunlight is AM1.5G. The sphere is far smaller than the wavelength, and a value for a range is a mean over photon energy.", "These are the figures of the magnetic order that is given, and can change much with that order. The plasma energy and colour can be far off if the moments are false.", "The lowest plasmon is taken as the first energy at which ε₁ rises through zero with an ε₂ under 2, or under 5 if that zero is sharp. The strongest peak of energy loss can lie far higher. Over 8 eV ε₁ often grazes zero, so the plasmon can be many eV wide, and another zero could have counted. Its energy hasn't been tested against measurement.", "The remaining notes are on the crystal's structure and ground state.", "r²SCAN can give a metal moments that are too large, or that the real one lacks, and can choose the wrong order."], "structure": {"cell": {"a": 3.938, "c": 7.015}, "sites": [["Rh", "4d", 0, 0.5, 0.25], ["Cr", "2a", 0, 0, 0], ["Ge", "2b", 0, 0, 0.5]], "relaxed_in": "r²SCAN", "starting_structure": "a calculated one from the Alexandria database"}, "values": {"unscreened_plasma_energy_of_free_electrons_eV": 2.57, "least_unscreened_plasma_energy_over_polarisations_eV": 2.13, "polarisation_of_plasmon_and_onset": "along c", "lowest_plasmon_eV": 14.9, "interband_onset_eV": null, "reflectance_percent": {"450 nm": 59, "550 nm": 63, "633 nm": 59, "650 nm": 59}, "permittivity_at_633_nm": {"ε1": 14, "ε2": 37}, "interband_ε2": {"0.5 eV": 25, "0.75 eV": 13, "1 eV": 14, "1.25 eV": 34, "1.5 eV": 40, "2 eV": 38, "3 eV": 21, "5 eV": 9.7}, "colour_CIELAB": {"L*": 83, "a*": -3, "b*": 2, "C*": 4}, "sunlight_absorbed_by_an_opaque_piece_percent": 41, "daylight_through_a_10_nm_film_percent": 10, "width_of_hyperbolic_range_eV": 0.0, "absorption_of_a_small_sphere_in_water_um2_per_um3": {"400 to 700 nm": 9.0, "700 to 1350 nm": 2.1}, "mean_interband_ε2_from_800_to_2500_nm": 24}, "ground_state": {"method": "r²SCAN", "program": "dft", "energy_above_hull_meV_per_atom": 0, "magnetic_order": "antiferromagnetic"}, "notes_on_the_results": {"notes": ["The free electrons' plasma energy is 2.57 eV (2.1 across c and 3.3 along c). The plasmon is given for light polarised along c, where the crystal conducts best. That polarisation's ε₁ first rises through zero at 0.68 eV, but with an ε₂ of 19 that is too damped to count as a plasmon. The lowest zero that is sharp, or has little loss, is the plasmon at 14.90 eV.", "Up to 8 eV, the mean ε₂ of the transitions between bands has a local peak of 40 at 1.5 eV. For light polarised along c, the ε₂ of the transitions between bands is already over 1 at 0.3 eV, the lowest energy that is looked at, so no onset is given. A clear window, in which it stays under 1 just above the plasmon, is looked for only where the plasmon lies under 5 eV.", "The absorption of a small sphere of it in water has no strong, clear peak between 0.5 and 5 eV, but rises to 53 μm² per μm³ by 5 eV. The sphere's plasmon needs ε₁ near −3.5 and a small ε₂.", "From 0.38 eV to 0.67 eV, ε₁ is negative for one polarisation and positive for another, and that is the widest of several such stretches. But to count as hyperbolic it has to be larger in size than ε₂ in both, and no such range is 0.05 eV wide. Within that stretch it comes nearest at 0.51 eV, where ε is 13 + 23i across c and −22 + 41i along c."]}, "run_times": {"this_property": ["r²SCAN single point with independent-particle optics (8 atoms, 810 k-points, 405-point k-mesh for the optics, 129 bands, k·p interpolation between the k-points, spin-polarised): 1.8 min on 4 vCPUs (AMD EPYC)."]}}